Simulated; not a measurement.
{"formula": "CoFeRhO4", "space_group": "P4_122", "property": "magnetic ground state among collinear orders", "method": {"name": "r²SCAN+U (U = 2.3 eV on Co and 2.5 eV on Fe)", "program": "dft", "known_error": "On oxides and halides with a U in our tests, it told rightly whether a magnet has a net moment or is an antiferromagnet in 158 of 184, missed measured ordered moments by 0.3 μB on average, and gave an order to 10 of 11 that really have none. Its competing phases and elements may have used any of our builds. Put on one zero, their energies agreed within 0.13 meV per atom in nine of ten, but about one magnetic run in fifty ended in another state."}, "notes": ["The moments are spins alone, and a site's is that within a sphere whose radius is about 0.4 of its atom's shortest bond.", "A label such as O1 counts that element's sites, in the structure's order.", "In our tests on oxides, the gap in r²SCAN with a U missed measured ones by 0.5 eV on average, and was about as often too wide as too narrow."], "caution": "Some of these results are doubtful; see the notes after them.", "structure": {"cell": {"a": 5.989, "c": 8.491}, "sites": [["Co", "4c", 0.2536, 0.2536, 0.375], ["Fe", "4a", 0, 0.2468, 0], ["Rh", "4b", 0.5, 0.244, 0], ["O", "8d", 0.013, 0.2462, 0.7609], ["O", "8d", 0.2487, 0.4761, 0.9906]], "relaxed_in": "r²SCAN+U (U = 2.3 eV on Co and 2.5 eV on Fe)", "starting_structure": "a calculated one from the Open Quantum Materials Database"}, "values": {"magnetic_order": "ferrimagnetic", "kind_of_order_is_decided_in_this_method": true, "net_moment_μB_per_formula_unit": 2.0, "magnetisation_T": 0.31, "site_moments_μB": {"Co": -2.45, "Fe": 3.98, "O1": 0.15, "O2": 0.06}, "list_of_orders": [{"order": "the ground state's order (spins opposed in none of the Fe–Fe pairs at 3.00 Å and all of the Co–Fe pairs at 3.53 Å)", "energy_meV_per_magnetic_atom": -75}, {"order": "spins opposed in none of the Fe–Fe pairs at 3.00 Å and 3/4 of the Co–Fe pairs at 3.53 Å", "energy_meV_per_magnetic_atom": -58}, {"order": "spins opposed in none of the Fe–Fe pairs at 3.00 Å and 2/3 of the Co–Fe pairs at 3.53 Å", "energy_meV_per_magnetic_atom": -55}, {"order": "spins opposed in all of the Fe–Fe pairs at 3.00 Å and half of the Co–Fe pairs at 3.53 Å", "energy_meV_per_magnetic_atom": -32}, {"order": "parallel spins", "energy_meV_per_magnetic_atom": 0}]}, "ground_state": {"method": "r²SCAN+U", "program": "dft", "energy_above_hull_meV_per_atom": 0}, "notes_on_the_results": {"notes": ["By their coarse meshes of k-points, the list's energies can be several meV off.", "Spins are parallel out to 2.98 Å, and opposed in all of the Co–Fe pairs at 3.52 Å and in none of the Co–Co pairs at 3.64 Å.", "This is the lowest state found from 32 collinear starts. The list's distances and energies, per Co or Fe atom, are from rougher runs with fewer k-points, on the structure relaxed from parallel spins. With the two compared states relaxed and with the full k-points, this state lies 78 meV per Co or Fe atom below parallel spins. The list leaves out further states, from −52 up.", "The electrons with a U may settle in several states, and this is the lowest that a search found in this cell."]}}